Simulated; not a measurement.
{"formula": "VO2Te", "space_group": "C2/m", "property": "magnetocrystalline anisotropy and orbital moments", "method": {"name": "r²SCAN with spin–orbit coupling, by second variation with a local stand-in for r²SCAN's exchange–correlation kernel in the spins' response", "program": "dft", "known_error": "On 20 ferromagnetic metals in our tests, given their measured structures and orders, it had the measured easy direction for 15 and the anisotropy constant within a factor of two for 10, but another order can reverse its sign."}, "notes": ["These values belong to the calculated collinear order, which may well not be the real one, and another order would have others.", "The finest k-mesh has 5,408 points, with 48 empty bands and a smearing of 0.1 eV.", "The remaining notes are on the crystal's structure and ground state.", "r²SCAN+U+rVV10 can choose the wrong magnetic order, or give one to a crystal that really has none.", "A U can give moments to a compound with one d electron that really has none, as it does the metal SrVO₃, and VO₂, whose ions really pair.", "With a U, an order of the d orbitals can distort a crystal far more than it really does."], "caution": "The crystal's structure or ground state is in some doubt; see the notes after the results.", "values": {"anisotropy_constant_MJ_per_m3": null}, "structure": {"cell": {"a": 4.973, "b": 3.13, "c": 8.602, "beta": 106.71}, "sites": [["V", "2a", 0, 0, 0], ["O", "4i", 0.2698, 0, 0.8871], ["Te", "2d", 0, 0.5, 0.5]], "relaxed_in": "r²SCAN+U+rVV10 (U = 1 eV on V)", "starting_structure": "a calculated one from the Alexandria database"}, "ground_state": {"method": "r²SCAN+U+rVV10", "program": "dft", "energy_above_hull_meV_per_atom": 303, "magnetic_order": "ferromagnetic", "kind_of_order_is_decided_in_this_method": false}, "notes_on_the_results": {"notes": ["None of the figures below is given as a value, since it is an oxide or a halide that comes out as a metal, which is often false and then spoils the anisotropy.", "Spin–orbit coupling is added to the collinear state by second variation. In r²SCAN the spin moments within atomic spheres are V 0.91, O −0.05 μB. This calculation leaves out the U, so its moments and gap differ from the ground state's. The net spin moment gives μ₀M = 0.20 T.", "The easiest direction comes out as [1 0 0.31]. Spins along b cost 0.0155 meV per magnetic atom more, and along [1 0 −2], the hardest, 0.0362. The barrier between the first two is K = 0.0388 MJ/m³, to within about 0.0041 from the k-points and their smearing.", "Orbital moments within atomic spheres, in second variation, with the spins along [1 0 0.31] and then along b, and positive where parallel to the atom's spin: V −0.019 and −0.021 μB.", "The remaining notes are on the crystal's structure and ground state.", "The crystal's relaxation moved far from the starting structure.", "The crystal's relaxation began in space group R-3m with 4 atoms in the primitive cell, and didn't keep that symmetry.", "The magnetic order is undecided, since the lowest states are too close to rank with confidence.", "The crystal comes out as a metal with its U, which suits insulators: a U favours moments, and an order of charges or orbitals that would open a gap can be missed."]}, "run_times": {"this_property": ["r²SCAN single point with force-theorem magnetic anisotropy (4 atoms, 676 k-points, spin-polarised): 97 s on 4 vCPUs (Intel Xeon).", "r²SCAN single point with force-theorem magnetic anisotropy (4 atoms, 676 k-points, 5,408-point k-mesh for the non-self-consistent bands, spin-polarised): 48 s on 16 vCPUs (AMD EPYC).", "pymatgen, Ewald sums of magnetic dipoles: 1 s on 4 vCPUs (AMD EPYC).", "Together these used 19 vCPU-minutes."]}}